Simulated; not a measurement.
{"formula": "Ca3MgIn2", "space_group": "P4/mmm", "property": "electric field gradients and quadrupole couplings", "method": {"name": "r²SCAN", "program": "dft", "known_error": "In our tests on 74 crystals, 83 quadrupole couplings of various elements lay typically 10% from the measured ones, and within 25% four times in five, though small ones can be far off."}, "notes": ["The gradients are for atoms at rest. Vzz is the tensor's principal value of largest size. A coupling is the size of eQVzz/h, for the isotope's tabulated quadrupole moment Q (Stone, IAEA, INDC(NDS)-0833, 2021). A site's number counts its element's sites in the structure's order.", "Spin–orbit coupling is left out, which can move the gradients at and beside In. In our tests it moved some heavy elements' by next to nothing, and Bi's in Bi₂Se₃ by over half."], "caution": "Some of these results are doubtful; see the notes after them.", "structure": {"cell": {"a": 3.861, "c": 11.743}, "sites": [["Ca", "1a", 0, 0, 0], ["Ca", "2g", 0, 0, 0.323], ["Mg", "1d", 0.5, 0.5, 0.5], ["In", "2h", 0.5, 0.5, 0.1654]], "relaxed_in": "r²SCAN", "starting_structure": "a calculated one from the Alexandria database"}, "values": {"sites": {"Ca1": {"Vzz_1e21_V_per_m2": -0.03}, "Ca2": {"Vzz_1e21_V_per_m2": -0.16, "asymmetry": 0.0, "isotope": "43Ca", "quadrupole_coupling_size_MHz": 0.16, "highest_NQR_line_MHz": 0.034}, "Mg": {"Vzz_1e21_V_per_m2": 0.37, "asymmetry": 0.0, "isotope": "25Mg", "quadrupole_coupling_size_MHz": 1.8, "highest_NQR_line_MHz": 0.541}, "In": {"Vzz_1e21_V_per_m2": -1.91, "asymmetry": 0.0, "Vzz_axis": "along c", "isotope": "115In", "quadrupole_coupling_size_MHz": 35.6, "highest_NQR_line_MHz": 5.94}}}, "ground_state": {"method": "r²SCAN", "program": "dft", "energy_above_hull_meV_per_atom": 25, "magnetic_order": "none"}, "notes_on_the_results": {"notes": ["At In, a coarser mesh of k-points changes the gradient by 7%.", "By Löwdin's projections, In's p orbital along the axis of Vzz holds 0.92 electrons, and the two across it 0.80 each on average. These counts move charge from anions to cations, so they compare only between sites with like neighbours, and to about 0.03 electron. In our tests an imbalance of under 0.2 electron followed the gradient poorly.", "At Ca1, Ca2 and Mg, a coarser mesh of k-points may change the gradient by up to a quarter, or by 0.04 × 10²¹ V/m² where it is small.", "At Ca1 the asymmetry comes out as 0.00, and 43Ca's coupling and highest NQR line as 0.029 and 0.006 MHz. Only Vzz is given as a value, and it shows only that the gradient is near zero, since in a metal so small a one may be mostly the k-mesh's noise.", "The remaining notes are on the crystal's structure and ground state.", "Another structure of this formula, one from Alexandria in space group Cmmm, lies 11 meV per atom below the crystal."]}, "run_times": {"this_property": ["r²SCAN single point with electric field gradients (6 atoms, 2,250 k-points): 8 s on 16 vCPUs (AMD EPYC).", "r²SCAN single point with electric field gradients (6 atoms, 1,152 k-points): 15 s on 4 vCPUs (AMD EPYC).", "r²SCAN single point (6 atoms, 486 k-points): 13 s on 4 vCPUs (AMD EPYC).", "Together these used 4.0 vCPU-minutes."]}}